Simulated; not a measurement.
{"formula": "Ba2CuF6", "space_group": "Cmce", "property": "surface energy and band edges", "of": {"face": "(0 0 1)", "termination": "half a plane of F, with F at 0.48 Å beneath it as cut"}, "method": {"name": "r²SCAN on a slab, with HSE06 for the band edges that are marked so", "program": "dft", "known_error": "Magnets with a gap are untested, and on ten faces of other crystals ionisation energies were on average 0.8 eV too low in r²SCAN and 0.4 eV off in HSE06, and up to 1.7 and 1.1 too low."}, "notes": ["The slab was started in the crystal's magnetic order, and no other was tried at the face.", "The moments are sizes, for each element's outermost atoms, however deep those lie. Each is within a sphere whose radius is about 0.4 of its atom's shortest bond, so a change in that bond at the face changes the value by that alone.", "The cut leaves half of one plane on each side, and a face that ends in a whole plane can have very different values.", "The cut breaks 17.4 Ba–F (2.60 to 3.00 Å) and 4.3 Cu–F (2.33 Å) bonds per nm², for the two new faces together.", "The slab's atoms weren't shaken in DFT, so any distortion that orders the orbitals at the face may have been missed. In our tests with a U on six faces whose ions have a choice of orbitals, shaking lowered two surface energies, by 12 and 23%.", "The slab is bare and stoichiometric. A learned potential (PET-OMat) chose its cut and starting positions, from which r²SCAN relaxed it, with its middle held. A reconstruction may have been missed.", "The remaining notes are on the crystal's structure and ground state.", "r²SCAN can choose the wrong magnetic order, or give one to a crystal that really has none."], "caution": "The crystal's structure or ground state is in some doubt; see the notes after the results.", "structure": {"cell": {"a": 15.785, "b": 5.831, "c": 5.925}, "sites": [["Ba", "8d", 0.35, 0, 0], ["Cu", "4a", 0, 0, 0], ["F", "8d", 0.1188, 0, 0], ["F", "8e", 0.25, 0.248, 0.25], ["F", "8f", 0, 0.2843, 0.1687]], "relaxed_in": "r²SCAN", "starting_structure": "a measured one from the Crystallography Open Database", "slab": {"atoms": 54, "thickness_A": 17.8, "surface_cell": {"a": 5.83, "b": 8.41, "gamma": 69.7}}}, "values": {"surface_energy_J_per_m2": 0.53, "ionisation_energy_eV": 6.13, "electron_affinity_eV": 4.48, "ionisation_energy_hse06_eV": 7.91, "electron_affinity_hse06_eV": 3.16, "gap_at_face_eV": 1.65, "tensile_surface_stress_averaged_over_directions_N_per_m": 0.3, "outer_atoms_move_out_from_slab_middle_A": {"F": -0.08}, "moment_within_spheres_of_topmost_atoms_μB": {"Cu": 0.75}, "their_moment_within_spheres_in_the_crystal_μB": {"Cu": 0.76}}, "ground_state": {"method": "r²SCAN", "program": "dft", "energy_above_hull_meV_per_atom": 0, "magnetic_order": "ferromagnetic", "kind_of_order_is_decided_in_this_method": false}, "notes_on_the_results": {"notes": ["The remaining notes are on the crystal's structure and ground state.", "The crystal's relaxation moved far from the starting structure.", "The magnetic order is undecided, since the lowest states are too close to rank with confidence.", "Without a U, the gap in r²SCAN of a compound with moments on an open d shell can be several times too narrow."]}, "run_times": {"this_property": ["The learned potential PET-OMat, first guess at the structure, which DFT may not use (18 atoms): 9 s on 4 vCPUs (AMD EPYC).", "The learned potential PET-OMat, screening and relaxations of candidate slabs, 3 runs (at most 96 atoms): from 1.9 min (1 face) to 10 min (14 faces) on 16 vCPUs (AMD EPYC), summing to 14 min.", "r²SCAN relaxation in a fixed cell, 8 runs (spin-polarised, cell with vacuum): from 29 s (36 atoms, 6 k-points, 6 steps) to 2.6 min (108 atoms, 4 k-points, 7 steps) on 16 vCPUs (AMD EPYC), summing to 9.5 min.", "r²SCAN single point, 13 runs (spin-polarised): from 16 s (18 atoms, 140 k-points) to 1.8 min (108 atoms, 6 k-points, cell with vacuum) on 16 vCPUs (AMD EPYC), summing to 10 min.", "r²SCAN single point, 3 runs (18 atoms, spin-polarised): from 26 s (60 k-points) to 33 s (48 k-points) on 4 vCPUs (AMD EPYC), summing to 86 s.", "r²SCAN single point with band energies, 4 runs (spin-polarised, cell with vacuum): from 2.5 min (54 atoms, 12 k-points, bands at 22 k-points) to 5.0 min (108 atoms, 6 k-points, bands at 17 k-points) on 16 vCPUs (AMD EPYC), summing to 14 min.", "r²SCAN single point with band energies (18 atoms, 36 k-points, bands at 1 k-point, spin-polarised): 17 s on 4 vCPUs (AMD EPYC).", "HSE06 single point with band energies (18 atoms, 36 k-points, bands at 2 k-points, spin-polarised): 41 s on 16 vCPUs (AMD EPYC).", "HSE06 single point, 4 runs (spin-polarised, cell with vacuum): from 1.7 min (36 atoms, 6 k-points) to 5.0 min (72 atoms, 4 k-points) on 16 vCPUs (AMD EPYC), summing to 11 min.", "Together these used 16 vCPU-hours.", "These runs were for 4 cuts of its faces together."]}}